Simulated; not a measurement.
{"formula": "Fe3Ni4", "space_group": "Immm", "property": "shifts of the vibrations at Γ with pressure", "method": {"name": "harmonic modes at Γ, from force constants by displacements in r²SCAN, in cells with 2% less and more volume, with the shape and atoms relaxed, in the same magnetic order", "program": "The DFT code, with our own scripts for the modes and their slopes", "known_error": "In our only test on a metal, Sb, the slope was nearly twice the measured one, while in 14 insulators without moments, half of 62 measured slopes, all under 10 cm⁻¹ per GPa, were met within 0.4."}, "notes": ["A Grüneisen parameter is −d ln ν/d ln V, and a slope is that times the frequency over the bulk modulus, both at zero pressure and 0 K.", "In our tests, two codes' Grüneisen parameters differed by up to 0.15 for lines above 170 cm⁻¹, and mostly by up to 0.4 for those from 90 to 150, and none under 90 was compared. For a line near 90 cm⁻¹ that pressure softens fast, they were −5.9 and −4.4.", "In our tests on 20 non-magnetic metals in r²SCAN, 1.5 times the k-points along each axis changed the highest line's Grüneisen parameter by 3% or less in 18, and by 10 and 14% in the other two.", "The k-points can move a metal's low modes far: in our tests a denser mesh raised one by half in one metal, and made a large imaginary one real in another.", "The remaining notes are on the crystal's structure and ground state.", "r²SCAN puts the magnetic metals Cr, Fe and Co too low in energy beside many of their compounds, so one that has been made can seem unstable, most of all where that element is among its competing phases.", "r²SCAN can give a metal moments that are too large, or that the real one lacks, and can choose the wrong order."], "caution": "Some of these results are doubtful; see the notes after them.", "structure": {"cell": {"a": 2.509, "b": 3.49, "c": 17.741}, "sites": [["Fe", "2a", 0, 0, 0], ["Fe", "4i", 0, 0, 0.1452], ["Ni", "4i", 0, 0, 0.2857], ["Ni", "4i", 0, 0, 0.4286]], "relaxed_in": "r²SCAN", "starting_structure": "a calculated one from the Alexandria database"}, "values": {"highest_mode_slope_cm-1_per_GPa": 3.1, "highest_mode_gruneisen_parameter": 2.11, "least_gruneisen_parameter_of_modes_from_50_cm-1": 1.0, "modes": [{"frequency_cm-1": 84, "symmetry": "B3u", "allowed_in": "infrared", "gruneisen_parameter": 1.3, "slope_cm-1_per_GPa": 0.5, "kinetic_energy_and_motion": "Ni 66%, Fe 34%"}, {"frequency_cm-1": 93, "symmetry": "B2g", "allowed_in": "Raman", "gruneisen_parameter": 1.0, "slope_cm-1_per_GPa": 0.5, "kinetic_energy_and_motion": "Fe 55%, Ni 45%"}, {"frequency_cm-1": 132, "symmetry": "B2u", "allowed_in": "infrared", "gruneisen_parameter": 2.0, "slope_cm-1_per_GPa": 1.3, "kinetic_energy_and_motion": "Ni 72%, Fe 28%"}, {"frequency_cm-1": 142, "symmetry": "B3g", "allowed_in": "Raman", "gruneisen_parameter": 1.7, "slope_cm-1_per_GPa": 1.2, "kinetic_energy_and_motion": "Ni 54%, Fe 46%"}, {"frequency_cm-1": 164, "symmetry": "B3u", "allowed_in": "infrared", "gruneisen_parameter": 1.4, "slope_cm-1_per_GPa": 1.2, "kinetic_energy_and_motion": "Fe 71%, Ni 29%"}, {"frequency_cm-1": 171, "symmetry": "B2g", "allowed_in": "Raman", "gruneisen_parameter": 1.4, "slope_cm-1_per_GPa": 1.2, "kinetic_energy_and_motion": "Ni 89%"}, {"frequency_cm-1": 194, "symmetry": "B1u", "allowed_in": "infrared", "gruneisen_parameter": 2.23, "slope_cm-1_per_GPa": 2.2, "kinetic_energy_and_motion": "Ni 77%, Fe 23%"}, {"frequency_cm-1": 200, "symmetry": "Ag", "allowed_in": "Raman", "gruneisen_parameter": 1.82, "slope_cm-1_per_GPa": 1.9, "kinetic_energy_and_motion": "Ni 57%, Fe 43%"}, {"frequency_cm-1": 201, "symmetry": "B2g", "allowed_in": "Raman", "gruneisen_parameter": 1.65, "slope_cm-1_per_GPa": 1.7, "kinetic_energy_and_motion": "Ni 66%, Fe 34%"}, {"frequency_cm-1": 202, "symmetry": "B3u", "allowed_in": "infrared", "gruneisen_parameter": 1.87, "slope_cm-1_per_GPa": 1.9, "kinetic_energy_and_motion": "Fe 53%, Ni 47%"}, {"frequency_cm-1": 217, "symmetry": "B3g", "allowed_in": "Raman", "gruneisen_parameter": 2.21, "slope_cm-1_per_GPa": 2.5, "kinetic_energy_and_motion": "Ni 89%"}, {"frequency_cm-1": 229, "symmetry": "Ag", "allowed_in": "Raman", "gruneisen_parameter": 1.67, "slope_cm-1_per_GPa": 1.9, "kinetic_energy_and_motion": "Ni 56%, Fe 44%"}, {"frequency_cm-1": 230, "symmetry": "B1u", "allowed_in": "infrared", "gruneisen_parameter": 1.81, "slope_cm-1_per_GPa": 2.1, "kinetic_energy_and_motion": "Fe 51%, Ni 49%"}, {"frequency_cm-1": 246, "symmetry": "B2u", "allowed_in": "infrared", "gruneisen_parameter": 1.83, "slope_cm-1_per_GPa": 2.3, "kinetic_energy_and_motion": "Fe 75%, Ni 25%"}, {"frequency_cm-1": 261, "symmetry": "Ag", "allowed_in": "Raman", "gruneisen_parameter": 2.02, "slope_cm-1_per_GPa": 2.7, "kinetic_energy_and_motion": "Ni 87%"}, {"frequency_cm-1": 278, "symmetry": "B1u", "allowed_in": "infrared", "gruneisen_parameter": 1.89, "slope_cm-1_per_GPa": 2.7, "kinetic_energy_and_motion": "Fe 84%, Ni 16%"}, {"frequency_cm-1": 286, "symmetry": "B3g", "allowed_in": "Raman", "gruneisen_parameter": 2.01, "slope_cm-1_per_GPa": 2.9, "kinetic_energy_and_motion": "Ni 57%, Fe 43%"}, {"frequency_cm-1": 291, "symmetry": "B2u", "allowed_in": "infrared", "gruneisen_parameter": 2.11, "slope_cm-1_per_GPa": 3.1, "kinetic_energy_and_motion": "Fe 55%, Ni 45%"}], "bulk_modulus_GPa": 196, "percent_change_of_axes_for_1_percent_of_volume": {"a": 0.35, "b": 0.25, "c": 0.41}}, "ground_state": {"method": "r²SCAN", "program": "dft", "energy_above_hull_meV_per_atom": 21, "magnetic_order": "ferromagnetic"}, "notes_on_the_results": {"notes": ["If it's really a metal, free electrons largely hide the infrared lines.", "A separate calculation of its harmonic spectrum, by frozen waves, found no imaginary mode at its own wavevectors."]}, "run_times": {"this_property": ["r²SCAN relaxation in a fixed cell, 8 runs (7 atoms, 1,280 k-points, spin-polarised, 3 steps): 26 to 35 s each on 16 vCPUs (AMD EPYC), summing to 4.1 min.", "r²SCAN finite-difference Γ-point phonons with their ground state, 3 runs (7 atoms, 1,280 k-points, spin-polarised): 9.3 to 17 min each on 16 vCPUs, summing to 38 min.", "Together these used 11 vCPU-hours."]}}